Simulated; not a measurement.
{"formula": "KPb2Br5", "space_group": "I4/mcm", "property": "surface energy and band edges", "of": {"face": "(1 1 2)", "termination": "half a plane of Br, with Br at 0.42 Å beneath it as cut"}, "method": {"name": "r²SCAN+rVV10 on a slab, with HSE06 for the band edges that are marked so", "program": "dft", "known_error": "In our tests on ten faces, ionisation energies were on average 0.4 eV off in HSE06 and 0.8 in r²SCAN, and up to 1.1 and 1.7 too low (MgO), and seven faces' affinities 0.3 and 0.4 eV off on average, and up to 0.9 and 1.2; the surface energy is untested."}, "notes": ["The band edges are the crystal's own, and leave out the face's states in the gap.", "The cut leaves half of one plane on each side, and a face that ends in a whole plane can have very different values.", "The cut breaks 9.2 Pb–Br (2.92 to 3.32 Å) and 5.5 K–Br (3.51 to 3.53 Å) bonds per nm², for the two new faces together.", "The slab is bare and stoichiometric. A learned potential (PET-OMat) chose its cut and starting positions, from which r²SCAN+rVV10 relaxed it, with its middle held. A reconstruction may have been missed.", "The remaining notes are on the crystal's structure and ground state.", "Without spin–orbit coupling, the gap in r²SCAN+rVV10 of a halide of Tl or Pb is typically about 10% too narrow.", "With spin–orbit coupling a gap in r²SCAN+rVV10 is usually too narrow, so it needn't be nearer the real one than the gap without."], "structure": {"cell": {"a": 8.353, "c": 14.127}, "sites": [["K", "4a", 0, 0, 0.25], ["Pb", "8h", 0.1622, 0.6622, 0], ["Br", "4c", 0, 0, 0], ["Br", "16l", 0.156, 0.656, 0.3596]], "relaxed_in": "r²SCAN+rVV10", "starting_structure": "a calculated one from the Materials Cloud three-dimensional crystals database, as copied in the data set Massive Atomic Diversity", "slab": {"atoms": 80, "thickness_A": 22.7, "surface_cell": {"a": 9.21, "b": 11.81, "gamma": 90.0}}}, "values": {"surface_energy_J_per_m2": 0.3, "ionisation_energy_eV": 6.81, "electron_affinity_eV": 3.5, "ionisation_energy_hse06_eV": 7.13, "electron_affinity_hse06_eV": 3.35, "gap_at_face_eV": 3.16, "filled_surface_states_above_valence_top_eV": 0.15, "tensile_surface_stress_averaged_over_directions_N_per_m": 0.2, "outer_atoms_move_out_from_slab_middle_A": {"Br": 0.06}}, "ground_state": {"method": "r²SCAN+rVV10", "program": "dft", "energy_above_hull_meV_per_atom": 0, "magnetic_order": "none"}, "notes_on_the_results": {"notes": ["The values leave out spin–orbit coupling, which takes the crystal's gap from 3.31 to 2.72 eV, and can move both band edges.", "Another cut of this face gives 0.3 J/m²."]}, "run_times": {"this_property": ["The learned potential PET-OMat, first guess at the structure, which DFT may not use (16 atoms): 10 s on 4 vCPUs (AMD EPYC).", "The learned potential PET-OMat, screening and relaxations of candidate slabs, 3 runs (at most 128 atoms): from 1.7 min (1 face) to 12 min (13 faces) on 16 vCPUs (AMD EPYC), summing to 16 min.", "r²SCAN+rVV10 relaxation in a fixed cell, 8 runs (4 k-points, cell with vacuum): from 21 s (48 atoms, 4 steps) to 98 s (96 atoms, 6 steps) on 16 vCPUs (AMD EPYC), summing to 7.9 min.", "r²SCAN+rVV10 single point, 12 runs: from 11 s (32 atoms, 9 k-points, cell with vacuum) to 56 s (96 atoms, 6 k-points, cell with vacuum) on 16 vCPUs (AMD EPYC), summing to 5.5 min.", "r²SCAN+rVV10 single point, 3 runs: from 13 s (16 atoms, 36 k-points) to 30 s (32 atoms, 4 k-points, cell with vacuum) on 4 vCPUs (AMD EPYC), summing to 61 s.", "r²SCAN+rVV10 single point with band energies, 4 runs (cell with vacuum): from 27 s (48 atoms, 9 k-points, bands at 11 k-points) to 2.7 min (96 atoms, 6 k-points, bands at 14 k-points) on 16 vCPUs (AMD EPYC), summing to 6.8 min.", "r²SCAN+rVV10 single point with band energies (16 atoms, 16 k-points, bands at 1 k-point): 8 s on 4 vCPUs (AMD EPYC).", "HSE06 single point with band energies (16 atoms, 16 k-points, bands at 1 k-point): 18 s on 16 vCPUs (AMD EPYC).", "HSE06 single point, 4 runs (cell with vacuum): from 55 s (32 atoms, 4 k-points) to 2.5 min (48 atoms, 4 k-points) on 16 vCPUs (AMD EPYC), summing to 7.5 min.", "Together these used 12 vCPU-hours.", "These runs were for 4 cuts of its faces together."]}}